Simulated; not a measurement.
{"formula": "K3WO(SH)S3", "space_group": "Pmn2_1", "property": "spin–orbit splittings at the band edges", "method": {"name": "r²SCAN with spin–orbit coupling", "program": "dft", "known_error": "In our tests on 11 semiconductors with no atom heavier than tellurium, r²SCAN's split-off energies were typically 5% under the measured ones (in Carrier and Wei, arXiv:cond-mat/0403409), while its gaps are usually too narrow, and its spin splittings have had only one test against measurement (Sakano et al., arXiv:1205.3005)."}, "notes": ["The bands, and so the gap, were made self-consistent with spin–orbit coupling, with no atom moved.", "Coordinates of k are in the reciprocal axes of the conventional cell.", "The remaining notes are on the crystal's structure and ground state.", "The gap in r²SCAN+rVV10 is typically 20 to 30% too narrow, by our tests."], "values": {"r²SCAN_gap_without_the_coupling_eV": 2.58, "r²SCAN_gap_with_the_coupling_eV": 2.55, "valence_top_at": "zone-boundary point k = (0, 0.5, 0)", "conduction_bottom_at": "near k = (0.08, 0.5, 0)", "valence_spin_splitting_meV": 0, "valence_spin_splitting_coefficient_α_eV_Å": "under 0.05", "conduction_spin_splitting_meV": 7, "conduction_spin_splitting_coefficient_α_eV_Å": 0.06}, "structure": {"cell": {"a": 9.514, "b": 6.338, "c": 8.037}, "sites": [["K", "2a", 0, -0.0006, 0], ["K", "4b", 0.2285, 0.6079, 0.2557], ["W", "2a", 0, 0.9968, 0.51], ["O", "2a", 0, 0.8681, 0.3176], ["H", "2a", 0, 0.5911, 0.8243], ["S", "2a", 0, 0.3424, 0.4767], ["S", "2a", 0, 0.4964, 0.9744], ["S", "4b", 0.1888, 0.8999, 0.6507]], "relaxed_in": "r²SCAN+rVV10", "starting_structure": "a calculated one from the Materials Project"}, "ground_state": {"method": "r²SCAN+rVV10", "program": "dft", "energy_above_hull_meV_per_atom": 0, "magnetic_order": "none"}, "notes_on_the_results": {"notes": ["Without the coupling, neither edge is a threefold level that lies clear of the other bands, so no split-off energy is given.", "Spins at the valence edge: the band's two branches lie within 1 meV of each other. Near the zone-boundary point k = (0, 0.5, 0) they have no splitting that is linear in k, or one with a coefficient under 0.05 eV Å.", "Spins at the conduction edge: the band's two branches lie 7.1 meV apart. The edge lies 0.055 Å⁻¹ from the zone-boundary point k = (0, 0.5, 0), where time reversal makes them meet, and 1.5 meV lower than the band there. Near that point they part by 2αk, with a linear coefficient α of 0.06 eV Å along [1 0 0] and next to nothing across it. The spins keep mostly to one axis, along [0 1 0]. Their component along it makes up 99% of their squared length, with each direction of k weighted by its splitting squared. Rashba's pattern makes up 39% of the spins' squared length, with the same weights."]}, "run_times": {"this_property": ["r²SCAN single point, 2 runs (20 atoms): 18 s (24 k-points) and 37 s (72 k-points) on 4 vCPUs (AMD EPYC).", "r²SCAN single point with band energies, 2 runs (20 atoms, 24 k-points): 12 s (bands at 22 k-points) and 26 s (bands at 59 k-points) on 16 vCPUs (AMD EPYC).", "r²SCAN+SOC single point with band energies (20 atoms, 24 k-points, with a search for the band edges over many further k-points): 2.1 min on 16 vCPUs (AMD EPYC).", "Together these used 47 vCPU-minutes."]}}